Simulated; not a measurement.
{"formula": "YFeNi2", "space_group": "P6_3/mmc", "property": "Bader charges", "method": {"name": "r²SCAN, with Bader's analysis of the density", "program": "our DFT code", "known_error": "In our tests on over 100 crystals, our DFT code's and VASP's mean charges of an element differed by 0.01 e in the median, and by about 0.3 e at most, in perchlorates, where our DFT code's match a calculation with all the electrons."}, "notes": ["A Bader charge is not an oxidation state: in a salt it's usually smaller, and in an alloy it also counts how the atoms share the space.", "Our own script averages the atoms' charges, and gives any maximum of the density on a bond between two like atoms of a non-metal or metalloid to those atoms.", "Electrons between the atoms, as in an electride, count as an atom's unless the density has a maximum there.", "The remaining notes are on the crystal's structure and ground state.", "r²SCAN puts the magnetic metals Cr, Fe and Co too low in energy beside many of their compounds, so one that has been made can seem unstable, most of all where that element is among its competing phases.", "r²SCAN can give a metal moments that are too large, or that the real one lacks, and can choose the wrong order."], "structure": {"cell": {"a": 4.028, "c": 9.231}, "sites": [["Y", "2c", "1/3", "2/3", 0.25], ["Fe", "2a", 0, 0, 0], ["Ni", "4f", "1/3", "2/3", 0.554]], "relaxed_in": "r²SCAN", "starting_structure": "a calculated one from the Alexandria database"}, "values": {"mean_charges_e": {"Y": 1.69, "Fe": 0.02, "Ni": -0.86}, "mean_basin_volumes_Å3": {"Y": 15.7, "Fe": 15.4, "Ni": 16.9}}, "ground_state": {"method": "r²SCAN", "program": "our DFT code", "energy_above_hull_meV_per_atom": 38, "magnetic_order": "antiferromagnetic"}, "run_times": {"this_property": ["Our DFT code, r²SCAN single point with Bader charges (8 atoms, 864 k-points, spin-polarised): 23 s on 16 vCPUs (Intel Xeon)."]}}